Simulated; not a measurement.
{"material": "amorphous Zr₆₉Mg₃₁ oxide", "nominal_atomic_percent": {"Mg": 11.52, "O": 62.83, "Zr": 25.65}, "how_its_cells_were_made": "The learned potential PET-MAD-S 1.6 cooled 6 melts of about 101 atoms (starting temperature 3500 to 3900 K) at 76 to 250 K/ps, with its pressure corrected to DFT's, to 45% of their starting temperature, and then to 300 K in a few ps. VASP, in r²SCAN+rVV10 without spin, then relaxed each glass's atoms and volume at 0 K. Springs kept the hot anions from pairing. So fast a quench leaves more disorder than a real glass has, and the composition may really crystallise or unmix.", "cell": "Number 5 of 6. One cell's values scatter about the glass's.", "atoms_in_the_cell": {"Mg": 11, "O": 63, "Zr": 26}, "structure": {"method": "A learned potential's quench, last relaxed in r²SCAN+rVV10 by our DFT code.", "cubic_cell_side_angstrom": 10.8, "positions_angstrom": {"Mg": [[7.77, 10.63, 5.61], [8.54, 4.97, 9.11], [5.13, 8.77, 1.06], [10.29, 10.31, 7.58], [9.57, 8.43, 0.01], [9.79, 1.29, 4.41], [5.36, 3.87, 9.16], [3.03, 3.29, 4.0], [8.0, 3.63, 3.55], [10.34, 2.55, 9.39], [6.92, 5.13, 6.53]], "O": [[5.75, 1.2, 8.47], [1.92, 3.99, 10.45], [3.09, 1.01, 6.65], [2.83, 6.39, 7.45], [8.8, 10.0, 1.34], [4.46, 9.06, 7.37], [0.83, 9.13, 0.29], [1.02, 6.9, 3.72], [9.25, 10.17, 4.3], [7.08, 9.27, 8.91], [8.42, 1.58, 9.95], [7.15, 2.03, 2.14], [10.51, 2.5, 5.71], [0.05, 1.43, 0.24], [8.99, 3.36, 7.95], [4.46, 0.83, 2.62], [5.84, 0.47, 5.85], [6.58, 10.15, 3.77], [8.69, 5.83, 7.27], [2.24, 0.7, 1.2], [0.44, 4.4, 2.11], [3.39, 8.94, 2.02], [8.43, 6.85, 9.96], [5.34, 5.69, 1.65], [2.18, 3.99, 5.72], [8.68, 0.45, 7.17], [4.33, 7.03, 5.3], [0.73, 3.54, 7.95], [9.26, 7.64, 3.72], [1.72, 1.64, 3.69], [6.25, 7.73, 3.76], [9.43, 4.63, 4.58], [6.34, 3.43, 7.36], [4.71, 3.11, 0.02], [3.38, 0.35, 9.74], [9.87, 8.4, 6.56], [9.91, 8.72, 8.88], [7.21, 8.78, 6.22], [10.44, 6.97, 1.28], [1.71, 9.25, 8.38], [4.75, 2.64, 4.74], [6.98, 7.99, 1.29], [5.57, 10.64, 0.34], [3.63, 9.83, 4.79], [6.23, 6.61, 7.7], [3.7, 3.27, 8.0], [6.87, 4.68, 10.07], [7.86, 1.89, 4.68], [0.8, 6.16, 9.17], [4.62, 8.29, 10.01], [9.81, 4.17, 10.4], [1.03, 9.53, 3.16], [1.66, 8.17, 5.91], [0.57, 0.98, 8.47], [0.77, 10.68, 5.98], [8.31, 5.18, 2.17], [0.51, 5.97, 6.38], [2.32, 6.31, 0.98], [3.01, 3.15, 1.97], [6.6, 4.8, 4.61], [9.89, 1.99, 2.59], [4.06, 5.44, 9.6], [3.39, 5.24, 3.66]], "Zr": [[0.62, 7.59, 7.78], [7.71, 1.83, 8.12], [10.71, 8.78, 4.72], [2.74, 10.67, 3.18], [1.6, 8.0, 1.8], [2.37, 6.1, 5.28], [1.44, 10.76, 10.11], [5.31, 5.96, 3.74], [8.71, 1.18, 1.1], [6.09, 1.36, 3.83], [2.61, 9.84, 6.63], [8.13, 7.9, 7.89], [4.85, 2.1, 6.69], [4.19, 1.33, 0.65], [5.46, 8.88, 5.29], [7.25, 6.0, 0.67], [0.41, 5.35, 0.19], [10.06, 5.81, 3.11], [10.08, 4.41, 6.48], [3.64, 4.72, 0.88], [7.89, 8.9, 2.89], [2.37, 4.64, 8.49], [5.35, 10.12, 9.18], [0.98, 2.38, 1.86], [1.31, 2.02, 6.68], [4.51, 7.12, 8.43]]}}, "density": {"method": "The volume that VASP's r²SCAN+rVV10 gave after the learned potential's quench.", "known_error": "It was 4% from the measured density (root mean square) in 45 oxide glasses and dense films.", "g_per_cm3": 4.81}, "thermal_conductivity": {"method": "Calculated by the harmonic theory of Allen and Feldman, in r²SCAN+rVV10 without spin, by our plane-wave PAW DFT code. That relaxed the cell's atoms again at its volume, to 0.003 eV/Å, and found its force constants by perturbation theory, at 500 eV and Γ. They were interpolated to 4×4×4 wavevectors, with the long-ranged forces of the Born charges. A mode's diffusivity sums its couplings to the others by the heat flux, and we gave that sum's delta function a Gaussian's standard deviation of 1.2 meV, which is four spacings of the lower half of the modes. The modes have Bose–Einstein statistics, and the structure is frozen at every temperature. Anharmonicity, the long free paths of sound waves, any electrons' heat and a film's interfaces are left out.", "known_error": "It usually reads low, and it failed its check on films. For about 55 bulk oxide glasses at room temperature, it gave a median 0.8 of the measured value, and 0.65 to 1.1 for eight in ten. About a quarter of those were measured as diffusivities, which we multiplied by our own heat capacities. For 19 oxide and nitride films the median was 0.8 too, but that range was 0.5 to 1.6, and it predicted the changes between one laboratory's films no better than assuming none. In–Zn and In–Ga–Zn oxides read 0.45 to 0.75, and no oxide of Hf or Zr could be checked. Other temperatures are nearly unchecked, and the cold values can be much lower still, as Si₃N₄'s was at 100 K.", "at_300_k_w_per_m_k": 1.05, "along_x_y_and_z_at_300_k_w_per_m_k": [1.05, 1.07, 1.03], "by_temperature_w_per_m_k": {"100 K": 0.498, "150 K": 0.721, "200 K": 0.876, "250 K": 0.982, "300 K": 1.05, "400 K": 1.14, "500 K": 1.19, "600 K": 1.22}}, "dielectric_response": {"method": "Perturbation theory in r²SCAN+rVV10 by our DFT code, on a shifted 2×2×2 mesh, with the ions' part from the harmonic modes at Γ. One soft mode can dominate that part in a cell.", "known_error": "These weren't themselves checked against measurements. In 356 oxide cells both constants were a median 2% above those of a method in VASP, whose static constant erred by about 25% against measured oxides. That one was 1.6 to 1.8 times too high for five of nine films with much La or Zr, and only 0.4 to 0.6 of the four highest measured constants, those of Nb₂O₅, SrTa₂O₆, LaLuO₃ and a bismuth borate.", "electronic_dielectric_constant": 4.15, "static_dielectric_constant": 21.3, "mean_born_charges_e": {"Mg": 2.15, "O": -2.44, "Zr": 5.0}}, "notes_on_the_results": {"remarks": ["1 of the 6 melts showed Bragg peaks at first, and ended amorphous only when cooled again, faster."]}, "run_times": ["r²SCAN+rVV10 relaxation, perturbation theory with a field and Allen–Feldman sums in our DFT code (100 atoms): 580 s on 16 vCPUs (AMD EPYC)."]}